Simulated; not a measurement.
{"formula": "Cs3LaTe2O9", "space_group": "P6_3/mmc", "property": "relaxed structure and formation energy", "method": {"name": "r²SCAN", "program": "dft", "known_error": "On oxides and halides in our tests, it missed measured formation enthalpies by 0.07 eV per atom and volumes by 1% on average. Its competing phases and elements may have used any of our builds. Put on one zero, their energies agreed within 0.13 meV per atom in nine of ten, but about one magnetic run in fifty ended in another state."}, "notes": ["A learned potential took the relaxation's first steps, and DFT finished it. No distortion of lower symmetry was looked for, except any that an order of spins or orbitals brings, so the crystal may be unstable against one.", "The values with spin–orbit coupling rest on a further run, with no atom moved. All the others leave it out.", "The hull is built from a list of measured and predicted phases of these elements, in the same method. Most of those were relaxed by a learned potential and then loosely by DFT, which in a few left the potential's cell as it was.", "A label such as Cs1 counts that element's sites, in the structure's order.", "The formation energy is relative to bcc Cs, double hcp La, trigonal Te and O₂ molecules.", "Our list of phases has no other structure of this formula, so none was compared.", "The gap in r²SCAN is typically 20 to 30% too narrow, by our tests."], "values": {"formation_energy_eV_per_atom": -1.92, "energy_above_hull_meV_per_atom": 0, "cohesive_energy_eV_per_atom": 4.33, "band_gap_eV": 3.55, "gap_is_direct": true, "least_direct_gap_eV": 3.55, "density_g_per_cm3": 5.98, "volume_Å3_per_atom": 17.34, "magnetic_order": "none", "formation_energy_with_spin_orbit_eV_per_atom": -1.911, "band_gap_with_spin_orbit_eV": 3.56, "least_direct_gap_with_spin_orbit_eV": 3.56, "dimensions_of_bonding": 3, "is_polar": false, "nearest_neighbours_Å": {"Te–O": 1.89, "La–O": 2.43, "Cs–O": 3.1}, "neighbours": {"Cs1": "12 O (6 at 3.14 and 6 at 3.20 Å) [distorted CsO₁₂ anticuboctahedron]", "Cs2": "12 O (3 at 3.10, 6 at 3.19 and 3 at 3.32 Å) [CsO₁₂ cuboctahedron]", "La": "6 O at 2.43 Å [LaO₆ octahedron, angles 87 to 93°]", "Te": "6 O (3 at 1.89 and 3 at 2.03 Å) [TeO₆ octahedron, angles 76 to 97°]", "O1": "2 Te at 2.03 Å (90° apart) and 4 Cs (2 at 3.10 and 2 at 3.20 Å)", "O2": "1 Te at 1.89 Å, 1 La at 2.43 Å and 4 Cs (1 at 3.14, 2 at 3.19 and 1 at 3.32 Å)"}, "shortest_distances_of_other_pairs_Å": {"Cs–La": 3.71}, "lowest_mixture_of_other_formulas": [{"formula": "Cs2TeO4", "space_group": "Pnma", "share_of_atoms": 0.7, "formation_energy_eV_per_atom": -1.53, "structure_is_from": "the Materials Project"}, {"formula": "La2TeO6", "space_group": "P2_12_12_1", "share_of_atoms": 0.3, "formation_energy_eV_per_atom": -2.741, "structure_is_from": "the Materials Project"}], "energy_above_that_mixture_meV_per_atom": -27}, "structure": {"cell": {"a": 6.358, "c": 14.855}, "sites": [["Cs", "2b", 0, 0, 0.25], ["Cs", "4f", "1/3", "2/3", 0.1053], ["La", "2a", 0, 0, 0], ["Te", "4f", "1/3", "2/3", 0.6534], ["O", "6h", 0.5359, 0.0718, 0.25], ["O", "12k", 0.1853, 0.3706, 0.5892]], "relaxed_in": "r²SCAN", "before_relaxation": {"source": "a guess, made by putting other elements into another crystal's structure, and relaxing or resizing it with learned potentials", "space_group": "P6_3/mmc", "cell": {"a": 6.357, "c": 14.876}, "sites": [["Cs", "2b", 0, 0, 0.25], ["Cs", "4f", "1/3", "2/3", 0.104], ["La", "2a", 0, 0, 0], ["Te", "4f", "1/3", "2/3", 0.6533], ["O", "6h", 0.5356, 0.0712, 0.25], ["O", "12k", 0.1848, 0.3696, 0.5885]]}}, "notes_on_the_results": {"notes": ["Through its 6 O, La shares corners with 6 Te. Through its 6 O, Te shares a face with 1 Te, and corners with 3 La. That count leaves out Cs.", "The relaxed crystal is itself among the listed phases, one built by analogy with a form of K₃LaTe₂O₉.", "No moments survive from a start with parallel spins.", "The band gap is direct, at Γ."]}, "run_times": {"relaxation_and_ground_state": ["The learned potential PET-MAD, first guess at the structure, which DFT may not use (30 atoms): 14 s on 4 vCPUs (AMD EPYC).", "r²SCAN single point, 3 runs (30 atoms): from 21 s (18 k-points) to 50 s (32 k-points, spin-polarised) on 4 vCPUs (Intel Xeon), summing to 1.9 min.", "r²SCAN relaxation (30 atoms, 32 k-points, 7 steps): 11 s on 16 vCPUs (Intel Xeon).", "r²SCAN single point with band energies, 2 runs (30 atoms, 32 k-points): 14 s (bands at 40 k-points) and 20 s (bands at 18 k-points) on 16 vCPUs (Intel Xeon).", "r²SCAN+SOC single point with band energies (30 atoms, 18 k-points, bands at 9 k-points): 30 s on 16 vCPUs (Intel Xeon).", "Together these used 28 vCPU-minutes."]}}